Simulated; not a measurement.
{"formula": "KLa2NbO6", "space_group": "C2/m", "property": "spin–orbit splittings at the band edges", "method": {"name": "r²SCAN with spin–orbit coupling", "program": "dft", "known_error": "In our tests on 11 semiconductors with no atom heavier than tellurium, r²SCAN's split-off energies were typically 5% under the measured ones (in Carrier and Wei, arXiv:cond-mat/0403409), while its gaps are usually too narrow, and its spin splittings have had only one test against measurement (Sakano et al., arXiv:1205.3005)."}, "notes": ["The bands, and so the gap, were made self-consistent with spin–orbit coupling, with no atom moved.", "The crystal has an inversion, which with time reversal keeps every level twofold, so no band's spins are split.", "Coordinates of k are in the reciprocal axes of the conventional cell.", "The remaining notes are on the crystal's structure and ground state.", "In a wide-gap oxide of Ti, V, Nb, Ta, Mo or W, the gap in r²SCAN is typically 0 to 15% below the measured edge of absorption, by our tests."], "structure": {"cell": {"a": 12.763, "b": 5.788, "c": 8.9, "beta": 106.1}, "sites": [["K", "4i", 0.1149, 0, 0.4818], ["La", "4i", 0.1299, 0, 0.9279], ["La", "4i", 0.4105, 0, 0.7931], ["Nb", "4i", 0.3411, 0, 0.2973], ["O", "4g", 0, 0.2524, 0], ["O", "4i", 0.3224, 0, 0.4942], ["O", "8j", 0.0489, 0.2702, 0.7058], ["O", "8j", 0.2375, 0.2307, 0.1691]], "relaxed_in": "r²SCAN", "starting_structure": "a calculated one from the Materials Project"}, "values": {"r²SCAN_gap_without_the_coupling_eV": 4.22, "r²SCAN_gap_with_the_coupling_eV": 4.22, "valence_top_at": "zone-boundary point k = (0.5, 0.5, −0.5)", "conduction_bottom_at": "near k = (0.87, 0, 0.19)", "valence_spin_splitting_meV": 0, "valence_spin_splitting_coefficient_α_eV_Å": 0, "conduction_spin_splitting_meV": 0, "conduction_spin_splitting_coefficient_α_eV_Å": 0}, "ground_state": {"method": "r²SCAN", "program": "dft", "energy_above_hull_meV_per_atom": 0, "magnetic_order": "none"}, "notes_on_the_results": {"notes": ["Without the coupling, neither edge is a threefold level that lies clear of the other bands, so no split-off energy is given."]}, "run_times": {"this_property": ["r²SCAN+SOC single point with band energies (20 atoms, 30 k-points, with a search for the band edges over many further k-points): 57 s on 16 vCPUs (Intel Xeon)."]}}